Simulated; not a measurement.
{"formula": "Ta2MnPd8", "space_group": "C2/m", "property": "plasma frequency and Fermi velocity", "method": {"name": "r²SCAN", "program": "The DFT code and BoltzTraP2 26.3.1", "known_error": "In our tests on 28 metals, its plasma frequencies missed the measured ones by 13% in the median and were mostly too high, most of all in the magnets Fe and FeSn, at 1.7 and 2.6 times the measured."}, "notes": ["BoltzTraP2 interpolated the bands from 10473 irreducible k-points. The sums over the Fermi surface are at 300 K, without spin–orbit coupling. The plasma frequency is Drude's, unscreened. All electrons are taken to have one mean free path λ, which isn't calculated. Correlations that make electrons heavier are left out.", "These are the figures of the magnetic order that is given, and can change much with that order.", "The remaining notes are on the crystal's structure and ground state.", "r²SCAN can give a metal moments that are too large, or that the real one lacks, and can choose the wrong order."], "values": {"plasma_frequency_eV": 2.49, "rms_fermi_velocity_1e5_m_per_s": 2.6, "resistivity_times_mean_free_path_1e-16_ohm_m2": 23.3, "lowest_plasma_frequency_eV": 2.29, "highest_plasma_frequency_eV": 2.74, "resistivity_times_mean_free_path_along_best_axis_1e-16_ohm_m2": 20.6, "resistivity_times_mean_free_path_along_worst_axis_1e-16_ohm_m2": 26.5}, "structure": {"cell": {"a": 13.978, "b": 3.973, "c": 6.397, "beta": 107.21}, "sites": [["Ta", "4i", 0.2792, 0, 0.3388], ["Mn", "2a", 0, 0, 0], ["Pd", "4i", 0.0998, 0, 0.4566], ["Pd", "4i", 0.1797, 0, 0.9131], ["Pd", "4i", 0.3557, 0, 0.8027], ["Pd", "4i", 0.4568, 0, 0.2712]], "relaxed_in": "r²SCAN", "starting_structure": "a calculated one from the Alexandria database"}, "ground_state": {"method": "r²SCAN", "program": "dft", "energy_above_hull_meV_per_atom": 93, "magnetic_order": "antiferromagnetic"}, "notes_on_the_results": {"notes": ["The plasma frequency is 2.74 eV at 2° from a, 2.44 along b and 2.29 at 2° from the normal to the ab plane, with a root mean square of 2.49. On their own k-mesh, these sums have 0.54 states per eV and atom at the Fermi level.", "The resistivity times λ is 20.6 × 10⁻¹⁶ Ω m² at 7° from a, 23.6 along b and 26.5 at 7° from the normal to the ab plane, with a harmonic mean of 23.3."]}, "run_times": {"this_property": ["r²SCAN single point with band energies, 75 runs (22 atoms, 320 k-points, spin-polarised): from 76 s (bands at 261 k-points) to 6.2 min (bands at 262 k-points) on 16 vCPUs, summing to 4.3 h.", "BoltzTraP2, band interpolation and Boltzmann transport, 4 runs (22 atoms): from 5 s (18 bands, 64 irreducible k-points) to 12 s (20 bands, 1,366 irreducible k-points) on 4 vCPUs (AMD EPYC), summing to 28 s.", "BoltzTraP2, band interpolation and Boltzmann transport, 2 runs (22 atoms, 20 bands): 40 s (3,692 irreducible k-points) and 5.8 min (10,473 irreducible k-points) on 32 vCPUs.", "Together these used 72 vCPU-hours."]}}